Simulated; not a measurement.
{"formula": "CoTiF6", "space_group": "C2/m", "property": "relaxed structure and formation energy", "method": {"name": "r²SCAN+U (U = 2.3 eV on Co and 1.4 eV on Ti)", "program": "dft", "known_error": "On oxides and halides with a U in our tests, it missed measured formation enthalpies by 0.03 eV per atom and volumes by 1% on average. Its competing phases and elements may have used any of our builds. Put on one zero, their energies agreed within 0.13 meV per atom in nine of ten, but about one magnetic run in fifty ended in another state."}, "notes": ["A learned potential took the relaxation's first steps, and DFT finished it. No distortion of lower symmetry was looked for, except any that an order of spins or orbitals brings, so the crystal may be unstable against one.", "The hull is built from a list of measured and predicted phases of these elements, in the same method. Most of those were relaxed by a learned potential and then loosely by DFT, which in a few left the potential's cell as it was.", "The energies of the metals with a U, and of O₂, F₂ and Cl₂, each have a shift that is fitted to measured formation enthalpies.", "In our tests on fluorides of Cr and Co, the method favoured the metal's higher valence by about 0.2 eV per metal atom, which bears on the energy above the hull.", "A label such as F1 counts that element's sites, in the structure's order.", "The formation energy is relative to Co's fitted energy, Ti's fitted energy and F₂'s fitted energy.", "Its gap is called direct or indirect in the zone of the magnetic cell, which is twice as large as the crystal's primitive cell and folds its bands.", "In our tests on five chlorides and bromides, the gap in r²SCAN with a U was up to 1.5 eV too narrow. We have tested no fluoride, whose gap may be several eV too narrow.", "r²SCAN+U can choose the wrong magnetic order, or give one to a crystal that really has none."], "caution": "Some of these results are doubtful; see the notes after them.", "values": {"formation_energy_eV_per_atom": -3.166, "energy_above_hull_meV_per_atom": 0, "band_gap_eV": 2.94, "gap_is_direct": false, "least_direct_gap_eV": 3.01, "density_g_per_cm3": 3.32, "volume_Å3_per_atom": 13.8, "magnetic_order": "antiferromagnetic", "kind_of_order_is_decided_in_this_method": true, "net_moment_μB_per_formula_unit": 0.0, "dimensions_of_bonding": 3, "is_polar": false, "nearest_neighbours_Å": {"Ti–F": 1.87, "Co–F": 2.03}, "neighbours": {"Co": "6 F at 2.03 Å [CoF₆ octahedron]", "Ti": "6 F (4 at 1.87 and 2 at 1.88 Å) [TiF₆ octahedron]", "F1": "1 Ti at 1.88 Å and 1 Co at 2.03 Å (Ti–F–Co 150°)", "F2": "1 Ti at 1.87 Å and 1 Co at 2.03 Å (Ti–F–Co 158°)"}, "shortest_distances_of_other_pairs_Å": {"Co–Ti": 3.78}, "lowest_mixture_of_other_formulas": [{"formula": "TiF4", "space_group": "Pnma", "share_of_atoms": 0.625, "formation_energy_eV_per_atom": -3.579, "structure_is_from": "the Materials Project"}, {"formula": "CoF2", "space_group": "P4_2/mnm", "share_of_atoms": 0.375, "formation_energy_eV_per_atom": -2.363, "structure_is_from": "the Materials Project"}], "energy_above_that_mixture_meV_per_atom": -43}, "structure": {"cell": {"a": 9.148, "b": 5.543, "c": 5.275, "beta": 124.35}, "sites": [["Co", "2a", 0, 0, 0], ["Ti", "2d", 0, 0.5, 0.5], ["F", "4i", 0.2616, 0, 0.1667], ["F", "8j", 0.0492, 0.2611, 0.3074]], "relaxed_in": "r²SCAN+U (U = 2.3 eV on Co and 1.4 eV on Ti)", "before_relaxation": {"source": "a calculated one from the Alexandria database", "space_group": "C2/m", "cell": {"a": 9.351, "b": 5.584, "c": 5.399, "beta": 124.71}, "sites": [["Co", "2a", 0, 0, 0], ["Ti", "2d", 0, 0.5, 0.5], ["F", "4i", 0.2607, 0, 0.182], ["F", "8j", 0.0406, 0.2607, 0.2996]]}}, "notes_on_the_results": {"notes": ["Through its 6 F, Co shares corners with 6 Ti. Through its 6 F, Ti shares corners with 6 Co.", "Another structure of this formula, one built by analogy with a form of CoZrF₆, in space group R-3, lies 4 meV per atom below the crystal, which counts as a tie, and its volume is about 6% smaller.", "Occupations of the d shells' natural orbitals, out of 1 for each spin, with U = 2.3 eV on Co and 1.4 eV on Ti: Co, majority 1.00 × 3, 0.99 × 2 and minority 0.99 × 2, 0.08 × 2, 0.03; Ti, 0.25 × 2, 0.16 × 2, 0.15 in both spins.", "The electrons with a U may settle in several states, and this is the lowest that a search found in this cell."]}, "run_times": {"relaxation_and_ground_state": ["The learned potential PET-OMat, first guess at the structure, which DFT may not use (8 atoms): 13 s on 4 vCPUs (AMD EPYC).", "r²SCAN+U single point, 14 runs: from 7 s (8 atoms, 75 k-points, light settings) to 20 s (16 atoms, 50 k-points, spin-polarised, light settings) on 4 vCPUs (AMD EPYC), summing to 2.9 min.", "r²SCAN+U single point, 5 runs (spin-polarised): from 9 s (16 atoms, 48 k-points, light settings) to 28 s (16 atoms, 192 k-points) on 16 vCPUs (AMD EPYC), summing to 77 s.", "r²SCAN+U search for the lowest filling of the orbitals, 2 runs (spin-polarised, light settings): 18 s (16 atoms, 15 k-points) and 39 s (8 atoms, 3×3×3 k-mesh) on 4 vCPUs (AMD EPYC).", "r²SCAN+U relaxation (8 atoms, 72 k-points, spin-polarised, 6 steps): 16 s on 4 vCPUs (AMD EPYC).", "r²SCAN+U single point with band energies, 2 runs (16 atoms, 192 k-points, spin-polarised): 28 s (bands at 15 k-points) and 31 s (bands at 78 k-points) on 16 vCPUs (AMD EPYC).", "Together these used 53 vCPU-minutes."]}}